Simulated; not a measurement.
{"formula": "Cu2B2SeS3", "space_group": "C2", "property": "surface energy and band edges", "of": {"face": "(3 0 -1)", "termination": "S, with Cu at 0.10 Å beneath it as cut"}, "method": {"name": "r²SCAN on a slab, with HSE06 for the band edges that are marked so", "program": "dft", "known_error": "In our tests on ten faces, ionisation energies were on average 0.4 eV off in HSE06 and 0.8 in r²SCAN, and up to 1.1 and 1.7 too low (MgO), and seven faces' affinities 0.3 and 0.4 eV off on average, and up to 0.9 and 1.2; the surface energy is untested."}, "notes": ["The band edges are the crystal's own, and leave out the face's states in the gap.", "The cut breaks 5.8 B–S (1.95 Å), 2.9 Cu–S (2.27 Å) and 2.9 Cu–Se (2.38 Å) bonds per nm², for the two new faces together.", "The slab is bare and stoichiometric. A learned potential (PET-OMat) chose its cut and starting positions, from which r²SCAN relaxed it, with its middle held. A reconstruction may have been missed.", "The remaining notes are on the crystal's structure and ground state.", "r²SCAN puts Cu's and Ag's filled d levels too high, so such a compound's gap is typically 0.6 to 1.1 eV too narrow, and can close."], "values": {"surface_energy_J_per_m2": 0.42, "ionisation_energy_eV": 5.27, "electron_affinity_eV": 3.47, "ionisation_energy_hse06_eV": 5.83, "electron_affinity_hse06_eV": 3.26, "gap_at_face_eV": 0.96, "filled_surface_states_above_valence_top_eV": 0.2, "empty_surface_states_below_conduction_bottom_eV": 0.64, "tensile_surface_stress_averaged_over_directions_N_per_m": 0.3, "outer_atoms_move_out_from_slab_middle_A": {"S": 0.2}}, "structure": {"cell": {"a": 10.436, "b": 5.014, "c": 5.116, "beta": 118.37}, "sites": [["Cu", "4c", 0.1335, 0, 0.8728], ["B", "4c", 0.1283, 0.5226, 0.3879], ["Se", "2a", 0, 0.3104, 0], ["S", "2b", 0, 0.7168, 0.5], ["S", "4c", 0.2499, 0.7674, 0.3059]], "relaxed_in": "r²SCAN", "starting_structure": "a calculated one from the Open Quantum Materials Database", "slab": {"atoms": 80, "thickness_A": 16.9, "surface_cell": {"a": 5.01, "b": 13.87, "gamma": 90.0}}}, "ground_state": {"method": "r²SCAN", "program": "dft", "energy_above_hull_meV_per_atom": 21, "magnetic_order": "none"}, "run_times": {"this_property": ["The learned potential PET-OMat, first guess at the structure, which DFT may not use (8 atoms): 12 s on 4 vCPUs (Intel Xeon).", "The learned potential PET-OMat, screening and relaxations of candidate slabs, 3 runs (at most 128 atoms): from 52 s (1 face) to 6.2 min (15 faces) on 16 vCPUs (AMD EPYC), summing to 8.6 min.", "r²SCAN single point, 10 runs (cell with vacuum): from 9 s (24 atoms, 16 k-points) to 61 s (80 atoms, 18 k-points) on 16 vCPUs (AMD EPYC), summing to 5.0 min.", "r²SCAN single point, 8 runs: from 8 s (8 atoms, 112 k-points) to 38 s (24 atoms, 16 k-points, cell with vacuum) on 4 vCPUs, summing to 3.2 min.", "r²SCAN relaxation in a fixed cell, 2 runs (24 atoms, 9 k-points, cell with vacuum, 6 steps): 27 to 31 s each on 4 vCPUs (AMD EPYC 9R45).", "r²SCAN relaxation in a fixed cell, 6 runs (cell with vacuum): from 18 s (24 atoms, 12 k-points, 5 steps) to 89 s (80 atoms, 10 k-points, 5 steps) on 16 vCPUs (AMD EPYC), summing to 4.1 min.", "r²SCAN single point with band energies, 4 runs (cell with vacuum): from 67 s (40 atoms, 16 k-points, bands at 38 k-points) to 3.6 min (80 atoms, 18 k-points, bands at 18 k-points) on 16 vCPUs (AMD EPYC), summing to 8.2 min.", "r²SCAN single point with band energies, 2 runs (8 atoms, bands at 1 k-point): 7 s (60 k-points) and 8 s (75 k-points) on 4 vCPUs (AMD EPYC).", "HSE06 single point with band energies (8 atoms, 75 k-points, bands at 3 k-points): 19 s on 16 vCPUs (AMD EPYC).", "HSE06 single point, 4 runs (cell with vacuum): from 2.9 min (24 atoms, 9 k-points) to 49 min (56 atoms, 8 k-points) on 16 vCPUs (AMD EPYC), summing to 61 min.", "Together these used 23 vCPU-hours.", "These runs were for 4 cuts of its faces together."]}}